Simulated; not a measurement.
{"formula": "GeTe", "space_group": "Fm-3m", "property": "Seebeck coefficient against doping and temperature", "of": {"carriers": "holes"}, "method": {"name": "Boltzmann equation at a constant relaxation time, on HSE06's bands with spin–orbit coupling, as our own script fitted them to its levels and r²SCAN's", "program": "The DFT code and BoltzTraP2 26.3.1", "known_error": "In our tests on five undoped semimetals at 300 K, it had the wrong sign in two, and missed the measured coefficients by 8 to 79 μV/K, while it gave another, Fe₂VAl, a false gap of about 1 eV. In later tests with the DFT code on ScAs and WSi₂, whose bands overlap by over 1 eV, it had the right signs, and missed their small coefficients by up to 7 μV/K. In our tests on 16 doped crystals with gaps under 1 eV in r²SCAN, it missed 66 measured coefficients by 20 μV/K in the median, and nine in ten by under 70."}, "notes": ["BoltzTraP2 interpolated the bands from 618 k-points that symmetry leaves distinct, and misses further points near the edges by about 2 meV.", "The undoped values hang on the gap, and the coefficient above all on the assumption that electrons and holes have the same relaxation time. At 300 K they hold only for a perfect crystal, since a real one's defects can outnumber so few carriers.", "Each mass is that of one parabolic band with as many holes and the same conductivity or Seebeck coefficient. Those are of the holes alone, and count the undoped crystal's own among them.", "While one sign of carrier conducts, the coefficient depends on how the relaxation time changes with energy, and not on its length. The second set of values has scattering in proportion to the density of states, which in doped crystals missed measurements by more, nearly always falling short, and sometimes had the wrong sign.", "Doping only moves the Fermi level in the static crystal's bands, which is crude at 10²¹ per cm³. Phonon drag and polarons are left out, and whether the crystal can be so doped or so heated isn't calculated.", "The remaining notes are on the crystal's structure and ground state.", "A real form can lie above another if it is made at high pressure or temperature. DFT can also misrank two forms, as r²SCAN puts rutile above anatase, and hcp Co above bcc.", "With spin–orbit coupling a gap in r²SCAN+rVV10 is usually too narrow, so it needn't be nearer the real one than the gap without."], "caution": "The crystal's structure or ground state is in some doubt; see the notes after the results.", "values": {"net_doping_per_cm3": [1e+18, 1e+19, 1e+20, 1e+21], "seebeck_coefficient_microvolt_per_K": {"300 K": [296, 177, 118, 38], "600 K": [276, 338, 201, 80], "900 K": [101, 224, 256, 115]}, "seebeck_coefficient_with_scattering_by_density_of_states_microvolt_per_K": {"300 K": [196, 35, -2, 9], "600 K": [224, 152, 27, 21], "900 K": [125, 149, 84, 35]}, "conductivity_over_relaxation_time_1e18_per_ohm_m_s": {"300 K": [0.71, 5.5, 36, 230], "600 K": [0.85, 3.9, 31, 220], "900 K": [4.7, 5.7, 27, 200]}, "undoped_seebeck_coefficient_microvolt_per_K": {"300 K": 219, "600 K": 132, "900 K": 84}, "undoped_seebeck_coefficient_with_scattering_by_density_of_states_microvolt_per_K": {"300 K": 342, "600 K": 186, "900 K": 120}, "undoped_conductivity_over_relaxation_time_1e18_per_ohm_m_s": {"300 K": 0.0097, "600 K": 0.7, "900 K": 4.7}, "undoped_carriers_of_each_sign_per_cm3": {"300 K": 8800000000000000.0, "600 K": 1.1e+18, "900 K": 9.8e+18}, "fermi_level_below_the_valence_band_top_eV": {"300 K": [-0.01, 0.07, 0.17, 0.36], "600 K": [-0.11, -0.01, 0.12, 0.34], "900 K": [-0.12, -0.09, 0.06, 0.32]}, "conductivity_mass_in_electron_masses": {"300 K": [0.039, 0.051, 0.079, 0.12], "600 K": [0.071, 0.074, 0.09, 0.13], "900 K": [0.097, 0.097, 0.1, 0.14]}, "seebeck_mass_in_electron_masses": {"300 K": [0.21, 0.36, 0.95, 1.3], "600 K": [0.67, 0.73, 1.0, 1.4], "900 K": [1.0, 1.0, 1.2, 1.4]}, "highest_power_factor_over_relaxation_time_1e10_W_per_m_K2_s": {"300 K": 56, "600 K": 160, "900 K": 270}, "doping_at_that_power_factor_per_cm3": {"300 K": 3e+20, "600 K": 4e+20, "900 K": 6e+20}, "seebeck_coefficient_at_that_power_factor_microvolt_per_K": {"300 K": 79, "600 K": 126, "900 K": 141}, "with_a_coefficient_of_at_least_100_microvolt_per_K": {"highest_power_factor_over_relaxation_time_1e10_W_per_m_K2_s": {"300 K": 54}, "doping_at_that_power_factor_per_cm3": {"300 K": 2e+20}, "seebeck_coefficient_at_that_power_factor_microvolt_per_K": {"300 K": 101}}, "gap_of_these_bands_eV": 0.29}, "structure": {"cell": {"a": 5.945}, "sites": [["Ge", "4a", 0, 0, 0], ["Te", "4b", 0.5, 0.5, 0.5]], "relaxed_in": "r²SCAN+rVV10", "starting_structure": "a calculated one from the Materials Project"}, "ground_state": {"method": "r²SCAN+rVV10", "program": "dft", "energy_above_hull_meV_per_atom": 49, "magnetic_order": "none"}, "notes_on_the_results": {"notes": ["The bands are r²SCAN's, corrected by a fit to HSE06's own levels at 78 k-points. Near the edges the fit misses a point that is left out of it by about 10 meV, on average.", "The bands have a gap of 0.29 eV, against next to no gap or overlap in r²SCAN with spin–orbit coupling.", "Within 0.3 eV of their top, the valence bands have maxima at L (4 valleys) and at a point near k = (0.35, 0.35, 0) (12 valleys, 0.12 eV lower). Here k is in the reciprocal axes of the conventional cell. Valleys with a barrier of under 15 meV between them count as one.", "The undoped crystal's own electrons and holes change the coefficient by 10 μV/K or more up to 10¹⁸ per cm³ at 600 K and up to 10¹⁹ at 900 K, and the second set's often at heavier doping and lower temperature too. Those values hang on the gap, and on giving electrons and holes the same relaxation time.", "The highest power factor is sought among the dopings of 10¹⁷ to 10²¹ per cm³ that give the coefficient the carriers' own sign, and leave the Fermi level within 0.5 eV of the gap. At 300 K its coefficient is under 100 μV/K in size, so the carriers' own conduction of heat would leave a poor thermoelectric.", "The remaining notes are on the crystal's structure and ground state.", "The crystal lies 49 meV per atom above another structure of this formula, one from Alexandria in space group R-3m, whose strongest bonds, judged by their lengths, form layers.", "In r²SCAN+rVV10, a gap as narrow as this crystal's is often half the real one, or less."]}, "run_times": {"this_property": ["r²SCAN single point, 2 runs (2 atoms): 4 s (6×6×6 k-mesh) and 5 s (9×9×9 k-mesh) on 4 vCPUs (AMD EPYC).", "r²SCAN single point with band energies, 6 runs (2 atoms, 432 k-points): from 3 s (bands at 34 k-points) to 5 s (bands at 97 k-points) on 4 vCPUs (AMD EPYC), summing to 22 s.", "r²SCAN+SOC single point with band energies, 7 runs (2 atoms, 7×7×7 k-mesh): from 5 s (bands at 14 k-points) to 14 s (bands at 229 k-points) on 4 vCPUs (AMD EPYC), summing to 60 s.", "Gaussian-process model of a hybrid's correction to the bands, 4 runs: 2 to 3 s each on 4 vCPUs (AMD EPYC), summing to 9 s.", "HSE06+SOC single point with band energies, 3 runs (2 atoms, 5×5×5 k-mesh, light settings): from 16 s (bands at 20 k-points) to 25 s (bands at 28 k-points) on 16 vCPUs (AMD EPYC), summing to 59 s.", "BoltzTraP2, band interpolation and Boltzmann transport (2 atoms, 4 bands, 618 irreducible k-points): 37 s on 4 vCPUs (AMD EPYC).", "BoltzTraP2, band interpolation and search for valleys (2 atoms, 4 bands, 618 irreducible k-points): 37 s on 4 vCPUs (AMD EPYC).", "Together these used 27 vCPU-minutes."]}}